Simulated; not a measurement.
{"formula": "La4CoPd", "space_group": "C2/c", "property": "magnetic ground state among collinear orders", "method": {"name": "r²SCAN", "program": "dft", "known_error": "On metals of V to Ni other than oxides and halides in our tests, it told rightly whether a magnet has a net moment or is an antiferromagnet in 82 of 96, made strong magnets' net moments 14% too large on average, and gave moments to 13 of 22 that have no magnetic order. Its competing phases and elements may have used any of our builds. Put on one zero, their energies agreed within 0.13 meV per atom in nine of ten, but about one magnetic run in fifty ended in another state."}, "notes": ["The moments are spins alone, and a site's is that within a sphere whose radius is about 0.4 of its atom's shortest bond.", "The polarisation is averaged over about 0.1 eV.", "r²SCAN puts the magnetic metals Cr, Fe and Co too low in energy beside many of their compounds, so one that has been made can seem unstable, most of all where that element is among its competing phases.", "This is the lowest state found from 11 collinear starts."], "caution": "Some of these results are doubtful; see the notes after them.", "structure": {"cell": {"a": 9.131, "b": 14.97, "c": 6.886, "beta": 129.4}, "sites": [["La", "8f", 0.1793, 0.2039, 0.1747], ["La", "8f", 0.2526, 0.4534, 0.2769], ["Co", "4e", 0, 0.0824, 0.25], ["Pd", "4e", 0, 0.611, 0.25]], "relaxed_in": "r²SCAN", "starting_structure": "a calculated one from the Alexandria database"}, "values": {"magnetic_order": "ferromagnetic", "kind_of_order_is_decided_in_this_method": false, "net_moment_μB_per_formula_unit": 0.23, "magnetisation_T": 0.015, "site_moments_μB": {"Co": 0.04}, "spin_polarisation_at_fermi_level_percent": 2}, "ground_state": {"method": "r²SCAN", "program": "dft", "energy_above_hull_meV_per_atom": 77}, "notes_on_the_results": {"notes": ["Its moments are too faint for the states to be ranked, so the kind of order isn't decided.", "DFT often gives a metal weak moments that the real one lacks, so this one's may not be real."]}}